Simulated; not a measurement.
{"formula": "KOsCl6", "space_group": "R-3", "property": "band gap", "method": {"name": "HSE06, without phonons or spin–orbit coupling", "program": "dft", "known_error": "In our one test on a magnet of a 4d or 5d metal HSE06's gap was about 2 eV wider than the measured one, and in 44 magnetic insulators of 3d metals it missed by 0.7 eV on average."}, "notes": ["Whether the gap is direct is judged in the zone of the magnetic cell, which is twice as large as the crystal's primitive cell and folds its bands.", "Spin–orbit coupling, which is left out, may change this gap.", "The remaining notes are on the crystal's structure and ground state.", "The magnetic orders were compared without spin–orbit coupling, which is strong on Os, and can change which is lowest.", "r²SCAN+rVV10 can choose the wrong magnetic order, or give one to a crystal that really has none."], "caution": "The crystal's structure or ground state is in some doubt; see the notes after the results.", "structure": {"cell": {"a": 9.184, "c": 8.189}, "sites": [["K", "3a", 0, 0, 0], ["Os", "3b", 0, 0, 0.5], ["Cl", "18f", 0.0539, 0.2253, 0.6643]], "relaxed_in": "r²SCAN+rVV10", "starting_structure": "a calculated one, made by putting other elements into a structure from the Materials Project or the Crystallography Open Database and relaxing it with the learned potential PET-OMat"}, "values": {"band_gap_eV": 2.15, "gap_type": "indirect", "least_direct_gap_eV": 2.22, "band_gap_with_spin_orbit_eV": null}, "ground_state": {"method": "r²SCAN+rVV10", "program": "dft", "energy_above_hull_meV_per_atom": 10, "band_gap_eV": 1.19, "band_gap_with_spin_orbit_eV": 0.98, "magnetic_order": "antiferromagnetic"}, "notes_on_the_results": {"notes": ["HSE06 with spin–orbit coupling isn't set up here for magnets. The change that the coupling makes in r²SCAN+rVV10 would leave a gap of 1.94 eV, but what it does to this partly filled shell there needn't hold in HSE06.", "The remaining notes are on the crystal's structure and ground state.", "The crystal's strongest bonds, judged by their lengths, formed chains before its relaxation, and now form a three-dimensional network.", "The crystal lies 10 meV per atom above another structure of this formula, one from our own calculations in space group C2/c."]}, "run_times": {"this_property": ["HSE06 single point with band energies (16 atoms, 3×3×3 k-mesh, bands at 3 k-points, spin-polarised): 52 s on 16 vCPUs (AMD EPYC)."]}}